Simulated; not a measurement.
{"formula": "Sc5Co2IrIn2", "space_group": "P4/mbm", "property": "magnetic ground state among collinear orders", "method": {"name": "r²SCAN", "program": "dft", "known_error": "On metals of V to Ni other than oxides and halides in our tests, it told rightly whether a magnet has a net moment or is an antiferromagnet in 82 of 96, made strong magnets' net moments 14% too large on average, and gave moments to 13 of 22 that have no magnetic order. Its competing phases and elements may have used any of our builds. Put on one zero, their energies agreed within 0.13 meV per atom in nine of ten, but about one magnetic run in fifty ended in another state."}, "notes": ["The moments are spins alone, and a site's is that within a sphere whose radius is about 0.4 of its atom's shortest bond.", "A label such as Sc2 counts that element's sites, in the structure's order.", "The values with spin–orbit coupling rest on a further run, with no atom moved and the spins started along c. All the others leave it out.", "r²SCAN puts the magnetic metals Cr, Fe and Co too low in energy beside many of their compounds, so one that has been made can seem unstable, most of all where that element is among its competing phases.", "Plain r²SCAN's moments in the antiferromagnetic metals that we tested were about right where the measured ones are large, but 1 to 2 μB too high where those are about 2 μB or less. Plain r²SCAN also gives moments, small or large, to many metals that have no magnetic order."], "caution": "Some of these results are doubtful; see the notes after them.", "values": {"magnetic_order": "antiferromagnetic", "kind_of_order_is_decided_in_this_method": true, "net_moment_μB_per_formula_unit": 0.0, "site_moments_μB": {"Sc2": [0.1, -0.1], "Co": [0.75, -0.75]}, "with_spin_orbit": {"sizes_of_spin_moments_μB": {"Co": 0.73}}, "without_it_on_the_same_k_points": {"sizes_of_spin_moments_μB": {"Co": 0.74}}, "list_of_orders": [{"order": "the ground state's order (spins opposed in all of the Co–Co pairs at 4.09 Å and half at 6.00 Å)", "energy_meV_per_magnetic_atom": -5.2}, {"order": "spins opposed in half of the Co–Co pairs at 4.09 Å and half at 6.00 Å", "energy_meV_per_magnetic_atom": -3.5}, {"order": "spins opposed in none of the Co–Co pairs at 4.09 Å and all at 6.00 Å", "energy_meV_per_magnetic_atom": -3.4}, {"order": "parallel spins", "energy_meV_per_magnetic_atom": 0}]}, "structure": {"cell": {"a": 10.878, "c": 3.182}, "sites": [["Sc", "2c", 0, 0.5, 0.5], ["Sc", "8j", 0.0684, 0.1987, 0.5], ["Co", "4g", 0.3672, 0.8672, 0], ["Ir", "2a", 0, 0, 0], ["In", "4g", 0.1745, 0.6745, 0]], "relaxed_in": "r²SCAN", "starting_structure": "a calculated one from the Alexandria database"}, "ground_state": {"method": "r²SCAN", "program": "dft", "energy_above_hull_meV_per_atom": 136}, "notes_on_the_results": {"notes": ["By their coarse meshes of k-points, the list's energies can be several meV off.", "Spins are parallel out to 3.18 Å, and opposed in all of the Co–Co pairs at 4.09 Å and in all at 5.18 Å. The spins form alternating (100) layers, 2.5 to 2.9 Å apart.", "This is the lowest state found from ten collinear starts. The list's distances and energies, per Co, are from rougher runs with fewer k-points, on the structure relaxed from parallel spins. With the two compared states relaxed and with the full k-points, this state lies 4.3 meV per Co below parallel spins. The list leaves out further states, from +0.6 up."]}}